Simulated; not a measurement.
{"step": "H in the O vacancy + H on a nearby anion → the vacancy + H₂, in a cell of charge +2", "site": "a vacancy of O", "place": "3.3 Å into the β-Ga₂O₃ from interface 1, β-Ga₂O₃(-201) under amorphous Al₂O₃", "stack": "amorphous Al₂O₃ on β-Ga₂O₃(-201)", "series": ["the reactions of one O vacancy (at O103, a vacancy of O) in a stack of amorphous Al₂O₃ on β-Ga₂O₃(-201), by the reagent", "the step H in the O vacancy + H on a nearby anion → the vacancy + H₂, in a cell of charge +2, at the O vacancy of β-Ga₂O₃ in a stack of amorphous Al₂O₃ on β-Ga₂O₃(-201), by its depth at interface 1, β-Ga₂O₃(-201) under amorphous Al₂O₃"], "model": "The clean cell has 270 atoms and is 10.6 × 10.6 Å in the plane. It repeats 14 Å of β-Ga₂O₃ and 11 Å of amorphous Al₂O₃, with no vacuum. The periodic stack has 14 Å of β-Ga₂O₃(-201), at its own lattice, and 11 Å of amorphous Al₂O₃, with two abrupt interfaces and no hydrogen. The glass was melted and quenched between the crystal's faces, with springs to keep the crystal whole, on the learned potential NEP89, and then annealed on the learned potential PET-MAD, while a restraint kept the layers from polarising along the normal. This one was chosen from 8 that r²SCAN relaxed, by their energies, gaps, built-in fields and odd coordinations. r²SCAN aged it by keeping whichever of 350 local disturbances lowered it, and relaxed its atoms and its period. It keeps a mean in-plane tension of 4 GPa, the interfaces' own included. It is one model of many possible local structures. The Al₂O₃ has partly ordered, following the crystal, with its O in five planes, so it is no true glass, though its band edges are taken as the glass's.", "method": "Plane-wave PAW DFT in our DFT code, with waves that fade out about a cutoff of 510 eV and end at 561, the one k-point (¼, ¼, ¼) and 0.01 eV of Gaussian smearing. A model of springs sketched routes for this step, with its possible partners and the sides from which they meet. A learned potential followed those, and proposed 4 routes. The meta-GGA r²SCAN took a single point at each one's top, and relaxed the ends of each, with all atoms free in a fixed lattice. It ran a climbing-image nudged elastic band of five inner images on 3 of them, and the one with about the lowest top is given, with a preference for the named bonds and for low ends. The screened hybrid HSE06 then relaxed that route's ends and band again. The values in the double range-separated hybrid HISS are single points on HSE06's structures. A charge's periodic images are removed by this study's own solution of Komsa and Pasquarello's model for layered dielectrics. A band edge is the bulk's in the same functional, lined up by the potential in its layer. Every functional's start, top and end were solved with a search for lower electronic states. This is one step at one site of one model, and another mechanism can be lower. The energies have no vibrations, tunnelling or temperature.", "known_errors": "Against 10 measured activation energies of H₂'s reaction with dangling bonds and of the H's loss, with zero-point terms, HSE06 was 0.35 eV off on average (16% of their size). That missed our marks, but beat predicting no change between like cases. The others' mean misses were: HISS 0.36 eV (17%), r²SCAN 0.39 eV (18%). At the Si and Ge of a channel, its barriers counted from H₂ in the gas were on average 0.33 eV too low (21%), and its energies to free an H atom 0.48 eV too high (18%). Some of the measured barriers count from H₂ dissolved in the oxide, which could move that first error by 0.1 eV (6%) either way. Those are all in Si, SiGe, SiC or SiO₂, and no other material's, passivant's or step's energy was checked. In 162 cases drawn at random, a wider search from another seed found a top over 0.1 eV lower in r²SCAN for 11, by up to 1.05 eV (65% of its barrier). In 124 cases, VASP's r²SCAN barrier on the same structures differed by 0.01 eV on average (0.9%).", "conventions": "The reaction energy is the end's less the start's. Each is this route's own local minimum, with the reactants or the products side by side, and their lowest form can lie well under it. Atoms keep their numbers in the clean stack, but for added ones and the site's own H, which follow those, and z runs across the layers. Each near atom is given in one periodic image, so a bond may cross the cell's edge. An IAO charge is an atom's charge in our DFT code's intrinsic atomic orbitals. This thin cell's gap is wider than the bulk's, so it can hold a carrier on atoms that it would leave in a thick layer.", "bonds_in_HSE06": {"broken": ["Ga41–H271", "O96–H272"], "formed": ["H271–H272"]}, "barrier_eV": {"HSE06": 1.68, "HISS": 1.73, "r²SCAN": 1.62}, "reverse_barrier_eV": {"HSE06": 0.98, "HISS": 0.99, "r²SCAN": 0.98}, "reaction_energy_eV": {"HSE06": 0.71, "HISS": 0.74, "r²SCAN": 0.64}, "agreement_of_the_functionals": {"spread_of_the_barrier": "0.11 eV, or 7% of HSE06's barrier", "all_give_the_reaction_energy_one_sign": true}, "paths": {"HSE06": {"distance_along_it_angstrom": [0.0, 0.57, 1.19, 1.89, 2.44, 3.14, 3.73], "uncorrected_energy_eV": [0.0, 0.19, 0.73, 1.68, 1.24, 0.84, 0.73], "lengths_angstrom": {"Ga41–H271": [1.6, 1.63, 1.63, 1.83, 2.16, 2.64, 2.88], "Ga46–H271": [2.45, 2.42, 2.44, 2.37, 2.38, 2.47, 2.64], "Ga47–H271": [2.3, 2.33, 2.5, 2.61, 2.57, 2.55, 2.6], "O96–H272": [1.01, 1.45, 1.88, 2.19, 2.19, 2.3, 2.56], "O144–H272": [1.55, 1.05, 0.99, 1.32, 1.83, 2.24, 2.62], "H271–H272": [2.47, 2.36, 1.76, 0.97, 0.77, 0.75, 0.75]}}, "r²SCAN": {"distance_along_it_angstrom": [0.0, 0.58, 1.19, 1.87, 2.51, 3.16, 3.74], "uncorrected_energy_eV": [0.0, 0.19, 0.77, 1.62, 1.13, 0.77, 0.66], "lengths_angstrom": {"Ga41–H271": [1.6, 1.62, 1.63, 1.82, 2.21, 2.65, 2.87], "Ga46–H271": [2.44, 2.39, 2.43, 2.37, 2.39, 2.49, 2.66], "Ga47–H271": [2.28, 2.33, 2.48, 2.6, 2.54, 2.54, 2.62], "O96–H272": [1.02, 1.48, 1.9, 2.2, 2.2, 2.3, 2.57], "O144–H272": [1.54, 1.05, 0.99, 1.33, 1.91, 2.27, 2.63], "H271–H272": [2.47, 2.33, 1.73, 0.97, 0.77, 0.75, 0.75]}}}, "hydrogen's_vibrations_in_r²SCAN": {"moving_atoms_with_all_others_held": ["H271", "H272"], "harmonic_modes_per_cm": {"start": [730, 752, 1276, 1300, 1727, 2570], "top": ["790i", 659, 1015, 1302, 1521, 1670], "end": [286, 389, 395, 480, 608, 4262]}, "zero_point_energy_to_add_eV": {"barrier": {"H": -0.136, "D": -0.096}, "reverse_barrier": {"H": -0.016, "D": -0.011}, "reaction_energy": {"H": -0.12, "D": -0.085}}}, "rates": {"about": "Estimates as (kT/h) exp(−barrier/kT), with any zero-point term above, and with no entropy or tunnelling. They are for atoms that already lie as at that end, so the supply of a reactant isn't in them. A barrier under 0.15 eV has none, nor has a path with no top between its ends, or an end that is held or that lies over a dip. The isotope ratio is from the harmonic partition functions of the modes above. An error of 0.1 eV is a factor of 18 at 125 °C, and of 6 at 400 °C.", "forward at 125 °C": {"log10_per_second": {"HSE06": -6.6, "HISS": -7.3, "r²SCAN": -5.9}, "spread_in_decades": 1.4, "rate_over_that_with_D_for_every_moving_H": 3.3}, "forward at 400 °C": {"log10_per_second": {"HSE06": 1.6, "HISS": 1.2, "r²SCAN": 2.0}, "spread_in_decades": 0.8, "rate_over_that_with_D_for_every_moving_H": 2.1}, "reverse at 125 °C": {"log10_per_second": {"HSE06": 0.7, "HISS": 0.6, "r²SCAN": 0.7}, "spread_in_decades": 0.1, "rate_over_that_with_D_for_every_moving_H": 2.2}, "reverse at 400 °C": {"log10_per_second": {"HSE06": 5.9, "HISS": 5.9, "r²SCAN": 5.9}, "spread_in_decades": 0.0, "rate_over_that_with_D_for_every_moving_H": 2.1}}, "electrons_in_HSE06": {"gap of β-Ga₂O₃, eV": 4.19, "start": {"iao_charges": {"H271": -0.17, "H272": 0.37, "Ga41": 0.98, "Ga47": 1.11, "Ga46": 1.11, "O144": -0.74}, "localised orbitals over the valence edge of β-Ga₂O₃": [{"eV": 5.49, "spin": "both", "filling": 0.0, "largest_shares": {"H271": 0.07, "Ga41": 0.06, "Ga47": 0.04, "Ga46": 0.03}}]}, "top": {"iao_charges": {"H271": -0.15, "H272": 0.26, "Ga41": 1.1, "Ga47": 1.12, "Ga46": 1.11, "O144": -0.7}, "localised orbitals over the valence edge of β-Ga₂O₃": [{"eV": 5.12, "spin": "both", "filling": 0.0, "largest_shares": {"Ga41": 0.07, "H271": 0.07, "Ga46": 0.05, "O121": 0.03}}]}, "end": {"iao_charges": {"H271": 0.07, "H272": 0.03, "Ga41": 1.14, "Ga47": 1.12, "Ga46": 1.12, "O144": -0.75}}}, "ends_in_HSE06": {"start": [{"atom": "H271", "bonds_angstrom": {"Ga41": 1.601}}, {"atom": "H272", "bonds_angstrom": {"O96": 1.011}}, {"atom": "Ga41", "bonds_angstrom": {"H271": 1.601, "O63": 1.809, "O99": 1.821, "O96": 1.934}, "bond_angles_degrees": [98.8, 106.2, 108.0, 108.2, 110.0, 124.3]}, {"atom": "Ga47", "bonds_angstrom": {"O145": 1.878, "O129": 1.921, "O112": 1.942, "O105": 1.947, "O121": 2.077}}, {"atom": "Ga46", "bonds_angstrom": {"O125": 1.909, "O144": 1.92, "O111": 1.926, "O106": 1.952, "O121": 2.0}}, {"atom": "O144", "bonds_angstrom": {"Ga56": 1.87, "Ga60": 1.9, "Ga46": 1.92}, "bond_angles_degrees": [109.0, 117.5, 129.3]}], "end": [{"atom": "H271", "bonds_angstrom": {"H272": 0.751}}, {"atom": "H272", "bonds_angstrom": {"H271": 0.751}}, {"atom": "Ga41", "bonds_angstrom": {"O99": 1.808, "O63": 1.808, "O96": 1.81}, "bond_angles_degrees": [112.9, 113.4, 113.6]}, {"atom": "Ga47", "bonds_angstrom": {"O145": 1.871, "O129": 1.889, "O112": 1.941, "O105": 1.955, "O121": 2.061}}, {"atom": "Ga46", "bonds_angstrom": {"O144": 1.872, "O125": 1.901, "O106": 1.946, "O111": 1.947, "O121": 2.023}}, {"atom": "O144", "bonds_angstrom": {"Ga56": 1.834, "Ga60": 1.859, "Ga46": 1.872}, "bond_angles_degrees": [110.3, 117.5, 131.3]}]}, "near_atoms_in_HSE06_angstrom": {"start": {"H272": [1.16, -0.13, -0.06], "H271": [-1.12, -0.05, -1.0], "O144": [0.55, 0.47, 1.23], "Ga46": [-0.52, 1.85, 0.43], "O96": [1.53, -0.52, -0.92], "Ga41": [-0.14, -1.12, -1.68], "Ga56": [0.02, -1.16, 1.96], "O106": [0.99, 2.25, -0.74], "O145": [-1.66, -1.57, 1.36], "O121": [-2.2, 1.21, 1.29], "O137": [1.18, -2.3, 1.16], "Ga45": [2.15, 1.17, -1.66], "Ga47": [-2.89, -0.53, 0.39], "O99": [-0.5, -2.78, -1.02], "Ga60": [2.22, 0.98, 1.98], "Ga55": [2.82, -1.84, 0.25], "O111": [-1.72, 2.79, -0.75], "O140": [3.32, -0.22, 1.16], "O73": [-0.44, 1.5, -3.39], "O63": [0.14, -1.27, -3.46], "O125": [-0.08, 3.44, 1.39], "O112": [-3.83, 0.71, -0.76], "O105": [-3.34, -2.03, -0.77], "O253": [-0.61, 1.83, 3.57], "Ga50": [1.68, 3.79, 0.28], "O79": [-2.61, -0.61, -3.39], "O115": [2.34, -3.51, -0.78], "O240": [2.09, 0.85, 3.77], "O85": [2.89, -1.92, -3.11], "O129": [-4.53, -0.86, 1.33], "Ga52": [-1.32, 4.67, 0.28], "Ga40": [2.45, -3.66, -2.67], "O84": [0.75, -4.09, -3.18], "Ga48": [-4.88, -2.68, 0.2]}, "top, those over 0.1 Å from the start": {"H272": [0.0, 0.0, 0.0], "H271": [-0.63, -0.11, -0.73], "O144": [0.44, 0.43, 1.17], "Ga46": [-0.56, 1.94, 0.45], "O96": [1.8, -0.68, -1.04], "Ga41": [0.28, -1.37, -1.69], "Ga45": [2.16, 1.05, -1.59], "O85": [2.93, -1.98, -3.19]}, "end, those over 0.1 Å from the start": {"H272": [-0.83, -0.25, -0.79], "H271": [-1.17, 0.08, -1.37], "O144": [0.48, 0.54, 1.33], "O96": [1.69, -0.7, -0.96], "Ga41": [0.79, -1.95, -1.92], "Ga45": [2.1, 1.0, -1.57], "Ga55": [2.75, -1.73, 0.3], "O63": [0.2, -1.34, -3.51], "O115": [2.26, -3.46, -0.83], "O85": [2.85, -2.02, -3.11], "Ga40": [2.61, -3.82, -2.66], "O84": [0.8, -4.0, -3.11]}}, "other_routes_in_r²SCAN": ["Its top lies 0.05 eV under the given one's.", "Its top lies 0.03 eV under the given one's."], "run_times": ["r²SCAN relaxation in our DFT code (270 atoms): 60 s on 16 vCPUs (AMD EPYC).", "r²SCAN single point with a search for lower states in our DFT code, 4 runs (270 to 271 atoms): 108 to 288 s each on 16 vCPUs (AMD EPYC, Intel Xeon).", "sketches of the reaction's routes from a model of springs: 7 s on 2 vCPUs (AMD EPYC).", "searches for saddles and their ends with a learned potential, and not DFT (271 atoms): 35 s on one shared H100.", "r²SCAN single point in our DFT code, 4 runs (271 atoms): 55 to 118 s each on 16 vCPUs (AMD EPYC, Intel Xeon).", "r²SCAN relaxation of a reaction's end in our DFT code, 8 runs (271 atoms): 66 to 347 s each on 16 vCPUs (AMD EPYC, Intel Xeon).", "r²SCAN elastic band in our DFT code, 3 runs (271 atoms): 534 to 759 s each on 16 vCPUs (AMD EPYC).", "HSE06 relaxation in our DFT code (270 atoms): 278 s on 16 vCPUs (AMD EPYC).", "HSE06 single point with a search for lower states in our DFT code, 4 runs (270 to 271 atoms): 558 to 2,073 s each on 32 vCPUs (AMD EPYC, Intel Xeon).", "HSE06 relaxation of a reaction's end in our DFT code, 2 runs (271 atoms): 228 to 352 s each on 16 vCPUs (AMD EPYC).", "HSE06 elastic band in our DFT code (271 atoms): 2,025 s on 32 vCPUs (AMD EPYC).", "HISS single point with a search for lower states in our DFT code, 4 runs (270 to 271 atoms): 734 to 1,855 s each on 32 vCPUs (AMD EPYC, Intel Xeon).", "r²SCAN displacements of hydrogen in our DFT code, 3 runs (271 atoms): 407 to 818 s each on 16 vCPUs (AMD EPYC 9755, Intel Xeon)."]}